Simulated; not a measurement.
{"series": "Permittivity and gap: rock-salt MgO with n times 1 Be for Mg, in the lowest arrangement found, stress-free", "what_changes": "the share", "about": "These values are gathered from the members' own records, and the series may have further members that aren't given here. A pair of members is compared in the methods that have both. The methods disagree on it if two put it in opposite orders, each by more than any stated margin, and it's otherwise too close to tell if one is within that margin. Signs are counted likewise. A percentage is null where the mean size is within the margin. Agreement between methods doesn't show that they're right.", "quantities": [{"quantity": "1000 over the mean static permittivity", "methods_and_checks": [{"for": ["n = 0"], "about": "DFT in VASP at 0 K, in small ordered cells, from structures that the learned potential PET-MAD proposed. Each functional has its own relaxations. Of the checks against measurements that bear on such cells, r²SCAN+rVV10 passed 2 and missed none, as the members' records say. Measured films of about Mg₁₃Be₃O₁₆ have a permittivity of 18 (Lee and others), nearly twice MgO's, which this method misses: r²SCAN+rVV10 gives about 9.6, against MgO's 9.5."}, {"for": ["n = 1 in 16 formula units, Mg₁₅BeO₁₆", "n = 2 in 16 formula units, Mg₁₄Be₂O₁₆", "n = 3 in 16 formula units, Mg₁₃Be₃O₁₆", "n = 4 in 16 formula units, Mg₁₂Be₄O₁₆", "n = 5 in 16 formula units, Mg₁₁Be₅O₁₆", "n = 6 in 16 formula units, Mg₁₀Be₆O₁₆", "n = 8 in 16 formula units, Mg₈Be₈O₁₆", "n = 12 in 16 formula units, Mg₄Be₁₂O₁₆"], "about": "DFT in VASP at 0 K, in small ordered cells, from structures that the learned potential PET-MAD proposed. Each functional has its own relaxations. Of the checks against measurements that bear on such cells, r²SCAN+rVV10 passed 2 and missed 1, as the members' records say. It missed the check of changes with doping and alloying. A doped cell is one arrangement in one shape of cell, either of which can decide the sign of a change. Measured films of about Mg₁₃Be₃O₁₆ have a permittivity of 18 (Lee and others), nearly twice MgO's, which this method misses: r²SCAN+rVV10 gives about 9.6, against MgO's 9.5."}], "members": [{"member": "n = 0", "r²SCAN+rVV10": 105.7, "PBEsol": 99.1, "LDA": 106.3}, {"member": "n = 1 in 16 formula units, Mg₁₅BeO₁₆", "note": "By formal charges, its ions' shifts give a polarisation in µC/cm² of 11.3 in r²SCAN+rVV10, 11 in PBEsol and 10.5 in the LDA.", "r²SCAN+rVV10": 102.0, "PBEsol": 95.5, "LDA": 100.4}, {"member": "n = 2 in 16 formula units, Mg₁₄Be₂O₁₆", "note": "By formal charges, its ions' shifts give a polarisation in µC/cm² of 19.9 in r²SCAN+rVV10, 19.5 in PBEsol and 19 in the LDA.", "r²SCAN+rVV10": 104.1, "PBEsol": 97.9, "LDA": 102.6}, {"member": "n = 3 in 16 formula units, Mg₁₃Be₃O₁₆", "note": "By formal charges, its ions' shifts give a polarisation in µC/cm² of 32 in r²SCAN+rVV10, 31.6 in PBEsol and 31.2 in the LDA.", "r²SCAN+rVV10": 109.5, "PBEsol": 103.5, "LDA": 109.1}, {"member": "n = 4 in 16 formula units, Mg₁₂Be₄O₁₆", "note": "By formal charges, its ions' shifts give a polarisation in µC/cm² of 42.3 in r²SCAN+rVV10, 41.8 in PBEsol and 41.7 in the LDA.", "r²SCAN+rVV10": 117.0, "PBEsol": 111.0, "LDA": 117.1}, {"member": "n = 5 in 16 formula units, Mg₁₁Be₅O₁₆", "note": "As the cell repeats, its added Be atoms form endless rows of sites under 4 Å apart. By formal charges, its ions' shifts give a polarisation in µC/cm² of 68.2 in r²SCAN+rVV10, 66.9 in PBEsol and 66.5 in the LDA. Its own record lists a doubt.", "r²SCAN+rVV10": 105.5, "PBEsol": 98.6, "LDA": 102.6}, {"member": "n = 6 in 16 formula units, Mg₁₀Be₆O₁₆", "note": "As the cell repeats, its added Be atoms form endless rows of sites under 4 Å apart, with the arrangement that is lowest in r²SCAN+rVV10 and the LDA. As the cell repeats, its added Be atoms form an endless network of sites under 4 Å apart, with the arrangement that is lowest in PBEsol. By formal charges, its ions' shifts give a polarisation in µC/cm² of 85.8 in r²SCAN+rVV10, 34.3 in PBEsol and 85.7 in the LDA. The rock-salt cell ends in another form in PBEsol than in r²SCAN+rVV10 and the LDA, so their values are for different structures, in which some distances differ by about 1.1 Å or more, even at one volume. Its own record lists a doubt.", "r²SCAN+rVV10": 106.6, "PBEsol": 77.0, "LDA": 100.5}, {"member": "n = 8 in 16 formula units, Mg₈Be₈O₁₆", "note": "As the cell repeats, its added Be atoms form an endless network of sites under 4 Å apart. Its own record lists a doubt.", "r²SCAN+rVV10": 116.0, "PBEsol": 115.6, "LDA": 120.9}, {"member": "n = 12 in 16 formula units, Mg₄Be₁₂O₁₆", "note": "It has no value, as its own record explains."}], "agreement": {"margin": 0.9, "all methods": {"on_each_member's_sign": {"agree": 8, "disagree": 0}, "on_each_pair's_order": {"agree": 21, "disagree": 4, "too_close_to_tell": 3}}, "PBEsol against r²SCAN+rVV10": {"on_each_member's_sign": {"agree": 8, "disagree": 0}, "on_each_pair's_order": {"agree": 21, "disagree": 4, "too_close_to_tell": 3}, "mean_difference": -8.53, "mean_absolute_difference_as_percent_of_the_mean_size": 7.9, "mean_absolute_difference_in_changes_between_members_as_percent_of_their_mean_size": 118.9}, "LDA against r²SCAN+rVV10": {"on_each_member's_sign": {"agree": 8, "disagree": 0}, "on_each_pair's_order": {"agree": 21, "disagree": 3, "too_close_to_tell": 4}, "mean_difference": -0.863, "mean_absolute_difference_as_percent_of_the_mean_size": 2.1, "mean_absolute_difference_in_changes_between_members_as_percent_of_their_mean_size": 56.8}}}, {"quantity": "the permittivity between fields of ±1 MV/cm along the most polarisable axis", "methods_and_checks": [{"for": ["n = 0"], "about": "DFT in VASP at 0 K, in small ordered cells, from structures that the learned potential PET-MAD proposed. Each functional has its own relaxations. For such cells it has no check against measurements."}, {"for": ["n = 1 in 16 formula units, Mg₁₅BeO₁₆", "n = 2 in 16 formula units, Mg₁₄Be₂O₁₆", "n = 3 in 16 formula units, Mg₁₃Be₃O₁₆", "n = 4 in 16 formula units, Mg₁₂Be₄O₁₆", "n = 5 in 16 formula units, Mg₁₁Be₅O₁₆", "n = 6 in 16 formula units, Mg₁₀Be₆O₁₆", "n = 8 in 16 formula units, Mg₈Be₈O₁₆", "n = 12 in 16 formula units, Mg₄Be₁₂O₁₆"], "about": "DFT in VASP at 0 K, in small ordered cells, from structures that the learned potential PET-MAD proposed. Each functional has its own relaxations. For such cells it has no check against measurements. A doped cell is one arrangement in one shape of cell, either of which can decide the sign of a change."}], "members": [{"member": "n = 0", "r²SCAN+rVV10": 9.47, "PBEsol": 10.1, "LDA": 9.4}, {"member": "n = 1 in 16 formula units, Mg₁₅BeO₁₆", "r²SCAN+rVV10": 9.8, "PBEsol": 10.5, "LDA": 9.95}, {"member": "n = 2 in 16 formula units, Mg₁₄Be₂O₁₆", "r²SCAN+rVV10": 9.73, "PBEsol": 10.4, "LDA": 9.93}, {"member": "n = 3 in 16 formula units, Mg₁₃Be₃O₁₆", "r²SCAN+rVV10": 9.15, "PBEsol": 9.7, "LDA": 9.18}, {"member": "n = 4 in 16 formula units, Mg₁₂Be₄O₁₆", "r²SCAN+rVV10": 8.63, "PBEsol": 9.08, "LDA": 8.63}, {"member": "n = 5 in 16 formula units, Mg₁₁Be₅O₁₆", "note": "As the cell repeats, its added Be atoms form endless rows of sites under 4 Å apart. Its own record lists a doubt.", "r²SCAN+rVV10": 9.78, "PBEsol": 10.5, "LDA": 10.0}, {"member": "n = 6 in 16 formula units, Mg₁₀Be₆O₁₆", "note": "As the cell repeats, its added Be atoms form endless rows of sites under 4 Å apart, with the arrangement that is lowest in r²SCAN+rVV10 and the LDA. As the cell repeats, its added Be atoms form an endless network of sites under 4 Å apart, with the arrangement that is lowest in PBEsol. The rock-salt cell ends in another form in PBEsol than in r²SCAN+rVV10 and the LDA, so their values are for different structures, in which some distances differ by about 1.1 Å or more, even at one volume. Its own record lists a doubt.", "r²SCAN+rVV10": 9.38, "PBEsol": 24.5, "LDA": 9.95}, {"member": "n = 8 in 16 formula units, Mg₈Be₈O₁₆", "note": "As the cell repeats, its added Be atoms form an endless network of sites under 4 Å apart. Its own record lists a doubt.", "r²SCAN+rVV10": 8.63, "PBEsol": 8.83, "LDA": 8.41}, {"member": "n = 12 in 16 formula units, Mg₄Be₁₂O₁₆", "note": "It has no value, as its own record explains."}], "agreement": {"margin": 0.3, "all methods": {"on_each_member's_sign": {"agree": 8, "disagree": 0}, "on_each_pair's_order": {"agree": 17, "disagree": 3, "too_close_to_tell": 8}}, "PBEsol against r²SCAN+rVV10": {"on_each_member's_sign": {"agree": 8, "disagree": 0}, "on_each_pair's_order": {"agree": 18, "disagree": 3, "too_close_to_tell": 7}, "mean_difference": 2.38, "mean_absolute_difference_as_percent_of_the_mean_size": 25.5, "mean_absolute_difference_in_changes_between_members_as_percent_of_their_mean_size": 673.9}, "LDA against r²SCAN+rVV10": {"on_each_member's_sign": {"agree": 8, "disagree": 0}, "on_each_pair's_order": {"agree": 17, "disagree": 0, "too_close_to_tell": 11}, "mean_difference": 0.11, "mean_absolute_difference_as_percent_of_the_mean_size": 2.0, "mean_absolute_difference_in_changes_between_members_as_percent_of_their_mean_size": 48.8}}}, {"quantity": "the gap, in eV", "methods_and_checks": [{"for": ["n = 0"], "about": "DFT in VASP at 0 K, in small ordered cells, from structures that the learned potential PET-MAD proposed. Each functional has its own relaxations, but for the hybrids and any G₀W₀, which are on the r²SCAN+rVV10 structures. Of the checks against measurements that bear on such cells, HSE06 passed 1 and missed none, as the members' records say."}, {"for": ["n = 1 in 16 formula units, Mg₁₅BeO₁₆", "n = 2 in 16 formula units, Mg₁₄Be₂O₁₆", "n = 3 in 16 formula units, Mg₁₃Be₃O₁₆", "n = 4 in 16 formula units, Mg₁₂Be₄O₁₆", "n = 5 in 16 formula units, Mg₁₁Be₅O₁₆", "n = 6 in 16 formula units, Mg₁₀Be₆O₁₆", "n = 8 in 16 formula units, Mg₈Be₈O₁₆", "n = 12 in 16 formula units, Mg₄Be₁₂O₁₆"], "about": "DFT in VASP at 0 K, in small ordered cells, from structures that the learned potential PET-MAD proposed. Each functional has its own relaxations, but for the hybrids and any G₀W₀, which are on the r²SCAN+rVV10 structures. Of the checks against measurements that bear on such cells, HSE06 passed 1 and missed none, as the members' records say. A doped cell is one arrangement in one shape of cell, either of which can decide the sign of a change."}], "members": [{"member": "n = 0", "r²SCAN+rVV10": 5.75, "PBEsol": 4.65, "LDA": 5.04, "HSE06": 6.66, "dielectric-dependent hybrid": 8.11, "G₀W₀": 7.8}, {"member": "n = 1 in 16 formula units, Mg₁₅BeO₁₆", "r²SCAN+rVV10": 5.59, "PBEsol": 4.53, "LDA": 4.93, "HSE06": 6.52, "dielectric-dependent hybrid": 7.93}, {"member": "n = 2 in 16 formula units, Mg₁₄Be₂O₁₆", "r²SCAN+rVV10": 5.42, "PBEsol": 4.4, "LDA": 4.78, "HSE06": 6.36, "dielectric-dependent hybrid": 7.75}, {"member": "n = 3 in 16 formula units, Mg₁₃Be₃O₁₆", "r²SCAN+rVV10": 5.39, "PBEsol": 4.4, "LDA": 4.74, "HSE06": 6.36, "dielectric-dependent hybrid": 7.77}, {"member": "n = 4 in 16 formula units, Mg₁₂Be₄O₁₆", "r²SCAN+rVV10": 5.62, "PBEsol": 4.63, "LDA": 4.92, "HSE06": 6.61, "dielectric-dependent hybrid": 8.06}, {"member": "n = 5 in 16 formula units, Mg₁₁Be₅O₁₆", "note": "As the cell repeats, its added Be atoms form endless rows of sites under 4 Å apart. Its own record lists a doubt.", "r²SCAN+rVV10": 5.55, "PBEsol": 4.54, "LDA": 4.88, "HSE06": 6.54, "dielectric-dependent hybrid": 7.97}, {"member": "n = 6 in 16 formula units, Mg₁₀Be₆O₁₆", "note": "As the cell repeats, its added Be atoms form endless rows of sites under 4 Å apart, with the arrangement that is lowest in r²SCAN+rVV10 and the LDA. As the cell repeats, its added Be atoms form an endless network of sites under 4 Å apart, with the arrangement that is lowest in PBEsol. The rock-salt cell ends in another form in PBEsol than in r²SCAN+rVV10 and the LDA, so their values are for different structures, in which some distances differ by about 1.1 Å or more, even at one volume. Its own record lists a doubt.", "r²SCAN+rVV10": 5.72, "PBEsol": 3.93, "LDA": 5.04, "HSE06": 6.73, "dielectric-dependent hybrid": 8.19}, {"member": "n = 8 in 16 formula units, Mg₈Be₈O₁₆", "note": "As the cell repeats, its added Be atoms form an endless network of sites under 4 Å apart. Its own record lists a doubt.", "r²SCAN+rVV10": 5.54, "PBEsol": 4.74, "LDA": 4.93, "HSE06": 6.66, "dielectric-dependent hybrid": 8.24}, {"member": "n = 12 in 16 formula units, Mg₄Be₁₂O₁₆", "note": "As the cell repeats, its remaining Mg atoms form endless rows of sites under 4 Å apart. Its own record lists a doubt.", "r²SCAN+rVV10": 6.67, "PBEsol": 5.75, "LDA": 6.25, "HSE06": 7.62, "dielectric-dependent hybrid": 8.78}], "agreement": {"margin": 0.02, "all methods": {"on_each_member's_sign": {"agree": 9, "disagree": 0}, "on_each_pair's_order": {"agree": 21, "disagree": 11, "too_close_to_tell": 4}}, "PBEsol against r²SCAN+rVV10": {"on_each_member's_sign": {"agree": 9, "disagree": 0}, "on_each_pair's_order": {"agree": 23, "disagree": 9, "too_close_to_tell": 4}, "mean_difference": -1.08, "mean_absolute_difference_as_percent_of_the_mean_size": 18.9, "mean_absolute_difference_in_changes_between_members_as_percent_of_their_mean_size": 71.4}, "LDA against r²SCAN+rVV10": {"on_each_member's_sign": {"agree": 9, "disagree": 0}, "on_each_pair's_order": {"agree": 31, "disagree": 0, "too_close_to_tell": 5}, "mean_difference": -0.638, "mean_absolute_difference_as_percent_of_the_mean_size": 11.2, "mean_absolute_difference_in_changes_between_members_as_percent_of_their_mean_size": 23.4}, "HSE06 against r²SCAN+rVV10": {"on_each_member's_sign": {"agree": 9, "disagree": 0}, "on_each_pair's_order": {"agree": 29, "disagree": 3, "too_close_to_tell": 4}, "mean_difference": 0.979, "mean_absolute_difference_as_percent_of_the_mean_size": 17.2, "mean_absolute_difference_in_changes_between_members_as_percent_of_their_mean_size": 18.7}, "dielectric-dependent hybrid against r²SCAN+rVV10": {"on_each_member's_sign": {"agree": 9, "disagree": 0}, "on_each_pair's_order": {"agree": 28, "disagree": 6, "too_close_to_tell": 2}, "mean_difference": 2.39, "mean_absolute_difference_as_percent_of_the_mean_size": 42.0, "mean_absolute_difference_in_changes_between_members_as_percent_of_their_mean_size": 46.5}}}]}